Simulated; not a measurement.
{"formula": "CaMnTeO6", "space_group": "P-31c", "property": "effective masses", "method": {"name": "r²SCAN+U without spin–orbit coupling or phonons, as the bare bands' conductivity masses, averaged over each edge's carriers at 300 K", "program": "The DFT code and BoltzTraP2 26.3.1"}, "notes": ["A carrier's mass is the harmonic mean over directions.", "The distance to the next band is the least at one k-point, among the states within 0.1 eV of the edge.", "The masses are averaged over magnetic domains.", "The moments are held in their order, which a real crystal may have lost at 300 K. Another order, even of nearly the same energy, can halve or double a heavy mass.", "Values are capped at 50 mₑ. A heavier mass is only rough, and the interpolation's noise can make it far too light.", "These masses can depend strongly on the U, and with the same U two codes differed by a quarter in one of our tests. Real carriers in such a crystal may hop as small polarons, which are left out.", "The remaining notes are on the crystal's structure and ground state.", "In our tests on oxides, the gap in r²SCAN with a U missed measured ones by 0.5 eV on average, and was about as often too wide as too narrow.", "r²SCAN+U can choose the wrong magnetic order, or give one to a crystal that really has none."], "caution": "Some of these results are doubtful; see the notes after them.", "structure": {"cell": {"a": 5.051, "c": 10.109}, "sites": [["Ca", "2b", 0, 0, 0], ["Mn", "2c", "1/3", "2/3", 0.25], ["Te", "2d", "2/3", "1/3", 0.25], ["O", "12i", 0.0032, 0.3733, 0.145]], "relaxed_in": "r²SCAN+U (U = 1.7 eV on Mn)", "starting_structure": "a calculated one from the Alexandria database"}, "values": {"electron_mass_mₑ": 20, "electron_masses_by_direction_mₑ": {"in the ab plane": 14, "along c": "over 50"}, "electron_density_of_states_mass_mₑ": 14, "effective_density_of_conduction_states_at_300_K_per_cm3": 1.3e+21, "distance_to_the_next_conduction_band_of_its_spin_eV": 0.0, "hole_mass_mₑ": 7.6, "hole_masses_by_direction_mₑ": {"in the ab plane": 11, "along c": 4.9}, "hole_density_of_states_mass_mₑ": 6.9, "effective_density_of_valence_states_at_300_K_per_cm3": 4.6e+20, "distance_to_the_next_valence_band_of_its_spin_eV": 0.0}, "ground_state": {"method": "r²SCAN+U", "program": "dft", "energy_above_hull_meV_per_atom": 0, "magnetic_order": "antiferromagnetic"}, "notes_on_the_results": {"notes": ["Electrons: 14.5 mₑ in the ab plane and 110 along c, with a harmonic mean of 20.5. Their density-of-states mass, with all bands and valleys, is 13.9 mₑ. At the edge's own wavevector, the next band of its spin lies 0.04 eV higher. Among the states within 0.1 eV of the edge, that vertical distance falls to zero.", "The magnetic cell is twice as large as the crystal's primitive cell. That folds the bands, so the next band can be the same one, brought from another wavevector."], "on_the_method": {"known_error": "We have no test on magnets or on bands as narrow as its electrons' and holes', whose masses depend strongly on the functional and the U, and whose real carriers often hop as small polarons."}}, "run_times": {"this_property": ["r²SCAN+U single point with band energies, 8 runs (36 atoms, 128 k-points, spin-polarised): from 39 s (bands at 1 k-point) to 2.6 min (bands at 160 k-points) on 16 vCPUs (AMD EPYC), summing to 14 min.", "BoltzTraP2, band interpolation and Boltzmann transport (36 atoms, 32 bands, 293 irreducible k-points): 10 s on 4 vCPUs (AMD EPYC).", "Together these used 3.8 vCPU-hours."]}}